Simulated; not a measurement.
{"formula": "NaNiIO6", "space_group": "P312", "property": "refractive index and optical absorption", "method": {"name": "r²SCAN by independent particles, moved to HSE06's gap, without excitons, local fields, phonons or spin–orbit coupling", "program": "dft"}, "notes": ["If p, d or f levels of I form a band edge, spin–orbit coupling mixes them, which can brighten a weak or forbidden transition, though not one that parity forbids.", "The onsets share the error of HSE06's gap. In our tests on eight compounds of Cr, Fe, Co or Ni without moments, HSE06's gap was always wider than the measured one, by 0.5 to 2.3 eV, about as much as it lay above plain r²SCAN's.", "Coordinates of k are in the reciprocal axes of the conventional cell.", "The remaining notes are on the crystal's structure and ground state.", "The gap in r²SCAN is typically 20 to 30% too narrow, by our tests."], "caution": "Some of these results are doubtful; see the notes after them.", "structure": {"cell": {"a": 4.935, "c": 5.189}, "sites": [["Na", "1a", 0, 0, 0], ["Ni", "1d", "1/3", "2/3", 0.5], ["I", "1f", "2/3", "1/3", 0.5], ["O", "6l", 0.003, 0.3737, 0.7019]], "relaxed_in": "r²SCAN", "starting_structure": "a calculated one from the Materials Project"}, "values": {"refractive_index_at_long_wavelengths": 2.16, "electronic_permittivity": 4.65, "refractive_index_at_589_nm": 2.29, "refractive_index_at_589_nm_by_polarisation": {"across c": 2.42, "along c": 2.01}, "birefringence_at_long_wavelengths": 0.32, "birefringence_at_589_nm": 0.412, "abbe_number": 10, "onset_of_direct_absorption_at_1_per_μm_eV": 3.38, "onset_above_band_gap_eV": 0.18, "onset_of_direct_absorption_at_10_per_μm_eV": 3.46, "direct_absorption_at_589_nm_per_μm": 0, "efficiency_of_an_ideal_solar_cell_0.5_μm_thick_by_direct_absorption_percent": 1.7}, "ground_state": {"method": "r²SCAN", "program": "dft", "energy_above_hull_meV_per_atom": 0, "magnetic_order": "none"}, "notes_on_the_results": {"notes": ["The shift to HSE06's gap, of 1.52 eV, is probably set by d or f levels. It would then be false for the other transitions, and this spectrum far from the real one.", "Every transition is moved up by 1.52 eV, which makes the least direct gap 3.36 eV, as in HSE06. The band gap in HSE06 is 3.19 eV, and without phonons nothing is absorbed between the two.", "The transition across r²SCAN's least direct gap, at a point near k = (0.67, −0.33, 0.21), is forbidden or nearly so: its Kane energy 2|p|²/m is under 0.01 eV. No transition at that point up to 3.0 eV higher has a mean Kane energy of 1 eV. But absorption is strong just above that gap, so the transition across the least direct gap doesn't describe the edge.", "The polarisations' onsets lie close together: their spread, from where one reaches 1 per μm to where all do, is 0.03 eV.", "Up to 10 eV, the mean ε₂, smoothed, has 5 peaks, of which the lowest in energy and the most prominent are 7.3 at 3.9 eV, 4.4 at 5.6 eV, 4.0 at 6.2 eV and 4.9 at 6.8 eV.", "Sunlight (AM1.5G) offers 1.1 mA/cm² above the band gap of 3.19 eV, of which a film 500 nm thick on a mirror, with no reflection at its front, absorbs 0.7 by direct transitions. With only the radiative loss of a perfect absorber with that gap, a film's efficiency would be 1.7%.", "If this gap lies between the filled and the empty d levels of Ni, HSE06 may overstate it, since in pyrite it sets such levels over 1 eV farther apart than GW does (Zhang and Jiang, 2021, Front. Chem. 9, 747972). The onsets would then be too high, and the index too low."], "on_the_method": {"known_error": "In our test on pyrite, in which so large a shift was set by d levels, this method put the edge of absorption over 1 eV too high."}}, "run_times": {"this_property": ["HSE06 single point with band energies (9 atoms, 96 k-points, bands at 3 k-points): 18 s on 16 vCPUs (AMD EPYC).", "r²SCAN single point with independent-particle optics, 2 runs (9 atoms, 6×6×6 k-mesh): 15 s (1 k-point for the optics, 19 empty bands) and 5.5 min (31 empty bands) on 4 vCPUs (AMD EPYC).", "Together these used 28 vCPU-minutes."]}}